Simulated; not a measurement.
{"property": "core-level binding energies and their shifts (XPS)", "surface": "α-cristobalite SiO₂(101) with 4.9 single silanols per nm²", "species": "What this step leaves on the surface.", "step": "Co-reactant's ligand exchange, on α-cristobalite SiO₂(101) with 4.9 single silanols per nm²: first HfCl₄ binds at O–H and loses Cl as HCl; and in this step Me₂NNH₂ replaces the grafted group's Cl with NHNMe₂, releasing HCl", "equation": "O–HfCl₃* + Me₂NNH₂ → O–HfCl₂(NHNMe₂)* + HCl", "notation": "A star marks what is bound to the surface. The atoms before a grafted atom count the surface's hydrogens that its ligands have taken, and it may be bonded to more.", "molecules": ["HfCl₄, hafnium tetrachloride", "Me₂NNH₂, 1,1-dimethylhydrazine", "HCl, hydrogen chloride"], "structure_from": "r²SCAN+rVV10 in our DFT code relaxed it, after a search with a learned potential. In that functional the step's energy is +0.20 eV, where a negative one is downhill. That doesn't show that the step occurs, and the product may have lower forms.", "series": ["Core levels after a step on α-cristobalite SiO₂(101) with 4.9 single silanols per nm²: first MCl₄ binds at O–H and loses Cl as HCl; and in this step Me₂NNH₂ replaces the grafted group's Cl with NHNMe₂, releasing HCl, changing the central atom M", "Core levels after a step on α-cristobalite SiO₂(101) with 4.9 single silanols per nm²: first HfL₄ binds at O–H and loses L as HL; and in this step Me₂NNH₂ replaces the grafted group's L with NHNMe₂, releasing HL, changing the ligand L", "Core levels after a step on α-cristobalite SiO₂(101) with 4.9 single silanols per nm²: first HfCl₄ binds at O–H and loses Cl as HCl; and in this step HY replaces the grafted group's Cl with Y, releasing HCl, changing the molecule HY"], "slab": "The slab was cut from the bulk crystal, with two sheets of tetrahedra. Its lowest layers are held at the bulk's places, and their cut bonds are capped with H. Its top was annealed with the learned potential PET-MAD-S 1.6, and r²SCAN+rVV10 then chose among several forms. Here its cell has 64 O, 32 Si, 22 H, Hf, 2 Cl, 2 C and 2 N in all, on 1.63 nm², which makes 0.61 of the added species per nm².", "definition": "A binding energy is the energy that takes one electron out of that atom's core shell, with the other electrons relaxed and the nuclei held, as in the main line of an X-ray photoelectron spectrum (XPS). It counts from the clean face's vacuum level, with the substrate's own lines held where they are on the clean face, as spectra are aligned in practice. A measured spectrum counts from the sample's Fermi level, and so lies several eV lower, so it's the distances between the lines here, the substrate's included, that compare with one. A shift is this line less the other, so that a positive one is a higher binding energy. Its initial-state part is the change in the depth of the shell's Kohn–Sham level without a hole, and its final-state part is the rest, which is negative where the hole is better screened. Satellites, multiplets and vibrations are left out.", "method": "Plane-wave PAW DFT in VASP 6.6.1, in r²SCAN, HSE06 and PBEsol, all on that one structure, with a cutoff of 450 eV, real-space projectors, Gaussian smearing of 0.05 eV, the Γ point, and the Coulomb kernel cut off across the vacuum. The PAW files are O, Si_GW, H, Hf_sv_GW, Cl_GW, C and N_GW. Each energy is the difference of two self-consistent total energies, with and without the hole (ΔSCF). The hole is spherical and has no spin, and the rest of the core is frozen. The runs have no spin. The electron leaves the slab. Our own classical correction turns the thin slab, with a hole in every cell, into a thick solid with one hole. It treats the hole as a charge in a layered dielectric (after Komsa and Pasquarello, Phys. Rev. Lett. 110, 095505, 2013), whose permittivity is the slab's own answer to a field in r²SCAN. With a hole the bands' fillings are held, with few or no empty bands, so VASP's warnings of too few bands and of their order are expected. The energy is minimised until a step gains under 3 meV, or for at most 16 steps (twice, if those still gain over 30), in PBEsol from the ground state's orbitals, and then in each other functional from the last one's. That aims at the state which grows out of the ground state, though where the hole pulls an empty level down, electrons can drift into it. Charges are Bader's, from critic2, and count the hole's own. They're only a rough guide to a shift, since a hole makes its atom's basin swell, and the border between two atoms of one element moves easily. So a species' gain of Bader electrons overstates what the hole draws from the slab, most of all where its atom is bonded to the surface. A bond here is a distance within about 0.4 Å of the sum of two covalent radii.", "scale": "The calculation gives only differences, so each functional is made to match one measured line of each element, which no shift depends on: Hf 4f7/2 at 14.2 eV from the Fermi level in hafnium (as given by the X-Ray Data Booklet), with HSE06 made to match r²SCAN on HfCl4 gas instead; Cl 2p3/2 at 207.39 eV in HCl gas (as given by Beach, 1985); N 1s at 405.52 eV in NH3 gas (as given by Jana and Herbert, 2023); C 1s at 290.84 eV in CH4 gas (as given by Wang and Chong, 2025); O 1s at 539.9 eV in H2O gas (as given by Ozaki et al., 2016); Si 2p3/2 at 107.1 eV in SiH4 gas (our estimate from the 107.3 eV that Ozaki et al., 2016 give for Si 2p, which we take for the doublet's centre). ", "known_errors": "Our lab check was on OH, water and small molecules on oxides, half of them on TiO₂. r²SCAN missed 14 measured shifts between two lines of one element in one sample by 0.30 eV on average, or 11% of their mean size (HSE06 by 0.31 eV and PBEsol by 0.29 eV), and by 1.1 at most, and had the right sign in 14 of the 14 of 0.2 eV or more. It missed 4 distances between lines of unlike elements by 0.34 eV on average, or 0.16% (HSE06 by 0.26 eV and PBEsol by 0.53 eV), and by 0.5 at most. That met our own marks. It had no case like this one, with such a species on this sort of substrate, so these values' errors may be larger. A transition metal's own line in a compound is less sure: r²SCAN missed 6 measured shifts of Ti, Cr, Fe and Co between gases by 0.45 eV on average, or 18% (HSE06 by 0.30 eV). The scale of Hf is set in a metallic crystal, and carries over to other materials less well. On such scales r²SCAN's binding energies of gases were off from measurements by -0.1 to +0.1 eV for Sn, -1.2 to -0.3 eV for Ti, -1.1 to -0.3 eV for Cr, +0.3 to +0.4 eV for Fe and +0.2 to +0.9 eV for Co (at most 0.3%), and no other element was tested. A distance between such a line and another element's has that error too, and shifts between like compounds should be surer. On the molecules by which we chose the PAW files, r²SCAN's shifts differed on average from those of all-electron PySCF, whose whole core relaxes, by 0.04 eV for Hf (2%; 3 molecules; 0.25 eV in the final-state part alone), 0.09 eV for Cl (3%; 7 molecules; 0.03 eV in the final-state part alone), 0.04 eV for N (1%; 8 molecules; 0.02 eV in the final-state part alone), 0.05 eV for C (1%; 10 molecules; 0.03 eV in the final-state part alone), 0.03 eV for O (2%; 8 molecules; 0.05 eV in the final-state part alone) and 0.18 eV for Si (7%; 6 molecules; 0.11 eV in the final-state part alone). In tests on a few insulators and semiconductors, a line moved by 0.03 eV on average and 0.16 at most with the holes twice as far apart, at the same coverage (21 holes, in PBEsol); by 0.03 eV on average and 0.10 at most with a thicker slab (9 holes, in PBEsol); by 0.01 eV on average and 0.08 at most with a finer k-mesh (15 holes, in PBEsol); by 0.03 eV on average and 0.13 at most with a cutoff of 600 eV and exact projectors (9 holes, in r²SCAN). Between our thin slabs of one compound, the distance of the substrate's own lines from each other varies by up to about 0.4 eV (0.7 in SrTiO₃). No shift of a surface species from a free molecule was checked against measurements, and such a one also has the error of the face's vacuum level. The lines are for this coverage, and include the field of the species in the other cells. In three PBEsol tests outside metals, a quarter of the coverage moved a line by 0.14 to 0.37 eV, or 14 to 27% of the species' change to the vacuum level. A line also depends on its structure: bonds 0.02 Å shorter moved one molecule's Hf 4f by 0.22 eV.", "substrate": {"about": "Its own lines are of a hole on one atom near the clean slab's middle, which is only 4 Å under its outermost atoms, moved by their initial-state shifts to the mean of that element's atoms there.", "binding_energy_eV": {"Si 2p3/2": {"r²SCAN": 108.64, "HSE06": 108.69, "PBEsol": 108.4}, "O 1s": {"r²SCAN": 537.97, "HSE06": 537.95, "PBEsol": 537.94}}, "electronic_permittivity_in_the_slab's_middle_in_r²SCAN": 2.2, "change_of_the_vacuum_level_from_the_clean_face's_in_r²SCAN_eV": -0.3}, "lines": [{"line": "Hf 4f7/2", "atom": "Hf1", "which_is": "Hf in C2H7Cl2HfN2, bonded to 2 N and 2 Cl, and to 2 O of the surface", "atoms_like_it_with_itself": 1, "bond_lengths_ang": {"N": [1.99, 2.29], "Cl": [2.42, 2.44], "surface O": [1.95, 2.4]}, "height_over_the_clean_face's_outermost_heavy_atom_ang": 1.3, "binding_energy_eV": {"r²SCAN": 22.34, "HSE06": 22.34, "PBEsol": 21.96}, "shifts": [{"from": "free HfCl4's Hf bonded to 4 Cl", "eV": {"r²SCAN": -1.93, "HSE06": -1.93, "PBEsol": -1.93}, "initial-state_part_in_r²SCAN_eV": -1.24, "final-state_part_in_r²SCAN_eV": -0.69}], "in_r²SCAN": {"bader_charge_without_and_with_the_hole_e": [2.45, 2.51], "species'_gain_of_bader_electrons_with_the_hole": 0.26, "correction_for_the_hole's_images_already_included_eV": 2.21}}, {"line": "Cl 2p3/2", "atom": "Cl2", "which_is": "Cl in C2H7Cl2HfN2, bonded to Hf", "atoms_like_it_with_itself": 2, "bond_lengths_ang": {"Hf": [2.44]}, "hydrogen_bonds": ["accepted from O, 2.31 Å from the H"], "height_over_the_clean_face's_outermost_heavy_atom_ang": 2.0, "binding_energy_eV": {"r²SCAN": 204.59, "HSE06": 204.6, "PBEsol": 204.62}, "shifts": [{"from": "free HfCl4's Cl bonded to Hf", "eV": {"r²SCAN": -1.54, "HSE06": -1.55, "PBEsol": -1.52}, "initial-state_part_in_r²SCAN_eV": -0.92, "final-state_part_in_r²SCAN_eV": -0.62}], "in_r²SCAN": {"bader_charge_without_and_with_the_hole_e": [-0.68, 0.07], "species'_gain_of_bader_electrons_with_the_hole": 0.13, "correction_for_the_hole's_images_already_included_eV": 2.24}}, {"line": "N 1s", "atom": "N3", "which_is": "N in C2H7Cl2HfN2, bonded to N, 2 C and Hf", "atoms_like_it_with_itself": 1, "bond_lengths_ang": {"N": [1.42], "C": [1.47, 1.47], "Hf": [2.29]}, "height_over_the_clean_face's_outermost_heavy_atom_ang": 2.2, "binding_energy_eV": {"r²SCAN": 406.0, "HSE06": 406.08, "PBEsol": 406.16}, "shifts": [{"from": "free Me2NNH2's N bonded to N and 2 C", "eV": {"r²SCAN": 0.44, "HSE06": 0.45, "PBEsol": 0.44}, "initial-state_part_in_r²SCAN_eV": 1.72, "final-state_part_in_r²SCAN_eV": -1.28}], "in_r²SCAN": {"bader_charge_without_and_with_the_hole_e": [-0.81, -0.9], "species'_gain_of_bader_electrons_with_the_hole": 0.11, "correction_for_the_hole's_images_already_included_eV": 2.27}}, {"line": "C 1s", "atom": "C4", "which_is": "C in C2H7Cl2HfN2, bonded to 3 H and N", "atoms_like_it_with_itself": 2, "bond_lengths_ang": {"H": [1.09, 1.09, 1.1], "N": [1.47]}, "height_over_the_clean_face's_outermost_heavy_atom_ang": 1.6, "binding_energy_eV": {"r²SCAN": 290.89, "HSE06": 290.93, "PBEsol": 290.87}, "shifts": [{"from": "free Me2NNH2's C bonded to 3 H and N (the mean of 2 such atoms, at 291.36 eV in r²SCAN, which lie from 291.26 to 291.46)", "eV": {"r²SCAN": -0.47, "HSE06": -0.45, "PBEsol": -0.5}, "initial-state_part_in_r²SCAN_eV": 0.51, "final-state_part_in_r²SCAN_eV": -0.98}], "in_r²SCAN": {"bader_charge_without_and_with_the_hole_e": [0.34, -0.78], "species'_gain_of_bader_electrons_with_the_hole": 0.07, "range_of_the_like_atoms'_initial-state_shifts_from_this_one_eV": [0.0, 0.13], "correction_for_the_hole's_images_already_included_eV": 2.23}}, {"line": "N 1s", "atom": "N5", "which_is": "N in C2H7Cl2HfN2, bonded to H, N and Hf", "atoms_like_it_with_itself": 1, "bond_lengths_ang": {"H": [1.01], "N": [1.42], "Hf": [1.99]}, "height_over_the_clean_face's_outermost_heavy_atom_ang": 2.8, "binding_energy_eV": {"r²SCAN": 404.06, "HSE06": 404.12, "PBEsol": 404.17}, "shifts": [{"from": "free Me2NNH2's N bonded to 2 H and N", "eV": {"r²SCAN": -1.45, "HSE06": -1.44, "PBEsol": -1.39}, "initial-state_part_in_r²SCAN_eV": 0.3, "final-state_part_in_r²SCAN_eV": -1.75}], "in_r²SCAN": {"bader_charge_without_and_with_the_hole_e": [-0.91, -0.89], "species'_gain_of_bader_electrons_with_the_hole": 0.13, "correction_for_the_hole's_images_already_included_eV": 2.28}}, {"line": "O 1s", "atom": "O6", "which_is": "surface O bonded to H and Si, and to Hf of the species", "atoms_like_it_with_itself": 1, "bond_lengths_ang": {"H": [0.97], "Si": [1.66], "species Hf": [2.4]}, "height_over_the_clean_face's_outermost_heavy_atom_ang": 0.0, "binding_energy_eV": {"r²SCAN": 539.19, "HSE06": 539.2, "PBEsol": 539.08}, "shifts": [{"from": "the substrate's own line", "eV": {"r²SCAN": 1.21, "HSE06": 1.25, "PBEsol": 1.14}, "initial-state_part_in_r²SCAN_eV": 1.07, "final-state_part_in_r²SCAN_eV": 0.14}], "in_r²SCAN": {"bader_charge_without_and_with_the_hole_e": [-1.48, -0.89], "correction_for_the_hole's_images_already_included_eV": 2.08}}, {"line": "O 1s", "atom": "O7", "which_is": "surface O bonded to Si, and to Hf of the species", "atoms_like_it_with_itself": 1, "bond_lengths_ang": {"Si": [1.6], "species Hf": [1.95]}, "height_over_the_clean_face's_outermost_heavy_atom_ang": -0.3, "binding_energy_eV": {"r²SCAN": 536.87, "HSE06": 536.84, "PBEsol": 536.9}, "shifts": [{"from": "the substrate's own line", "eV": {"r²SCAN": -1.1, "HSE06": -1.11, "PBEsol": -1.04}, "initial-state_part_in_r²SCAN_eV": -0.46, "final-state_part_in_r²SCAN_eV": -0.64}], "in_r²SCAN": {"bader_charge_without_and_with_the_hole_e": [-1.45, -0.83], "correction_for_the_hole's_images_already_included_eV": 2.09}}], "agreement_of_the_functionals": {"shifts_whose_sign_they_agree_on": 7, "shifts_whose_sign_they_disagree_on": 0, "their_mean_span": "0.05 eV, or 4% of the shifts' mean size"}, "clean_face's_top_atoms'_binding_energies_in_r²SCAN_eV": ["O bonded to H and Si, 0.3 Å deep: 538.52", "O bonded to 2 Si, 1.3 Å deep: 538.13", "O bonded to 2 Si, 1.9 Å deep: 538.04", "O bonded to 2 Si, 2.9 Å deep: 537.98"], "structure": {"about": "In Å, with z along the outward normal. The atoms with lines are numbered, and the rest of the species and the slab's nearest atoms follow.", "cell_ang": [[12.857, 0.0, 0.0], [-2.052, 12.692, 0.0], [0.0, 0.0, 23.0]], "atoms": ["Hf1 0.00 0.00 0.00", "Cl2 1.05 -2.08 0.72", "N3 -1.97 0.78 0.88", "C4 -3.26 0.43 0.26", "N5 -1.30 -0.32 1.48", "O6 2.02 -0.10 -1.29", "O7 -1.00 -0.35 -1.63", "Cl 0.96 2.17 0.44", "C -2.12 1.93 1.77", "H -3.61 1.27 -0.33", "H -3.99 0.20 1.04", "H -3.12 -0.44 -0.38", "H -2.48 2.78 1.19", "H -2.85 1.70 2.56", "H -1.16 2.17 2.22", "H -1.82 -0.83 2.18", "H 2.43 -0.96 -1.15", "Si -1.35 -0.94 -3.08", "Si 2.39 0.66 -2.72", "H -0.74 3.08 -0.63", "H 1.94 -3.37 -0.98", "O -5.09 2.82 -1.58", "O 1.09 1.53 -3.06", "O -1.53 3.28 -1.16", "O -0.53 -2.32 -3.27", "O -0.89 0.14 -4.20", "O 2.62 -0.50 -3.82", "O -2.91 -1.30 -3.31", "O 3.68 1.62 -2.61", "O -4.31 0.87 -3.13", "O 2.57 -3.34 -1.72", "H -5.20 3.77 -1.44", "Si -0.10 1.55 -4.17", "Si -5.19 2.22 -3.08", "O -5.42 -1.49 -2.61", "Si -4.39 -0.69 -3.55"]}, "run_times": ["the ground state of a slab in VASP, in PBEsol and then r²SCAN and then HSE06, with its answer to a field (125 atoms): 1,348 s on 16 vCPUs (Intel Xeon).", "a core hole of a slab in VASP, in PBEsol and then r²SCAN and then HSE06, 7 runs (125 atoms): 854 to 1,253 s each on 16 vCPUs (AMD EPYC, Intel Xeon)."]}